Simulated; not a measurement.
{"formula": "Na2ZnAlF7", "space_group": "Imma", "property": "elastic stiffness", "method": {"name": "r²SCAN, from the stresses under strains of about 1% with the atoms relaxed, at 0 K", "program": "dft", "known_error": "In our tests of r²SCAN on semiconductors and insulators without moments, the bulk modulus was typically 6% from the measured one (167 crystals), and the shear modulus 4%, mostly too high (57)."}, "notes": ["The constants are the independent ones, in Voigt's notation, with x along a and y in the plane of a and b.", "The first three moduli are a polycrystal's, as Hill's means of Reuss's and Voigt's bounds, and they give the sound speeds and the Debye temperature. The hydrostatic bulk modulus is a single crystal's, in the limit of zero pressure. The minimum conductivity is Cahill's estimate of what vibrations alone would carry in the same solid fully disordered, at high temperature, and isn't the crystal's.", "An elastically stable crystal can still have unstable vibrations.", "The remaining notes are on the crystal's structure and ground state.", "The gap of a halide in r²SCAN is typically 25 to 35% too narrow, by our tests."], "values": {"bulk_modulus_GPa": 70.6, "shear_modulus_GPa": 37.8, "young_modulus_GPa": 96.3, "poisson_ratio": 0.27, "elastically_stable": true, "elastic_constants_GPa": {"C11": 120, "C12": 50.3, "C13": 34.6, "C22": 124, "C23": 52.0, "C33": 120, "C44": 45.2, "C55": 29.2, "C66": 42.0}, "density_g_per_cm3": 3.44, "hydrostatic_bulk_modulus_GPa": 70.3, "bulk_modulus_bounds_GPa": [70.3, 70.8], "shear_modulus_bounds_GPa": [37.3, 38.4], "universal_anisotropy_index": 0.16, "bulk_over_shear_modulus": 1.87, "young_moduli_along_x_y_z_GPa": [97.4, 90.1, 96.2], "linear_compressibilities_along_x_y_z_per_TPa": [5.28, 3.74, 5.2], "longitudinal_sound_speed_km_per_s": 5.93, "transverse_sound_speed_km_per_s": 3.32, "mean_sound_speed_km_per_s": 3.69, "debye_temperature_K": 481, "minimum_lattice_thermal_conductivity_W_per_m_K": 1.3}, "structure": {"cell": {"a": 7.052, "b": 10.104, "c": 7.352}, "sites": [["Na", "4a", 0, 0, 0], ["Na", "4c", 0.25, 0.25, 0.25], ["Zn", "4d", 0.25, 0.25, 0.75], ["Al", "4b", 0, 0, 0.5], ["F", "4e", 0, 0.25, 0.8745], ["F", "8h", 0, 0.0829, 0.278], ["F", "16j", 0.1862, 0.112, 0.5638]], "relaxed_in": "r²SCAN", "starting_structure": "a measured one from the Crystallography Open Database"}, "ground_state": {"method": "r²SCAN", "program": "dft", "energy_above_hull_meV_per_atom": 7, "magnetic_order": "none"}, "run_times": {"this_property": ["r²SCAN relaxation in a fixed cell for the elastic constants, 7 runs (22 atoms, 4×4×4 k-mesh): from 7 s (2 steps) to 19 s (5 steps) on 16 vCPUs (AMD EPYC), summing to 1.8 min."]}}